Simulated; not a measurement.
{"formula": "K3Cu2MgF9", "space_group": "Pmmm", "property": "electric field gradients and quadrupole couplings", "method": {"name": "r²SCAN+U (U = 3 eV on Cu)", "program": "dft", "known_error": "In our tests on 74 crystals, none a known magnet or with a U, 83 quadrupole couplings lay typically 10% from the measured ones, but small ones can be far off, and in four salts with nearly degenerate d orbitals Fe's Mössbauer splittings were mostly 1.6 to 3 times too large."}, "notes": ["The gradients are for atoms at rest. Vzz is the tensor's principal value of largest size. A coupling is the size of eQVzz/h, for the isotope's tabulated quadrupole moment Q (Stone, IAEA, INDC(NDS)-0833, 2021). A site's number counts its element's sites in the structure's order.", "The gradients are those of the magnetic state, whose order, uneven filling of the orbitals or slight distortion can give a site a gradient or an asymmetry that the structure's symmetry forbids. Where it makes a site's atoms differ, the largest is given. An NQR line leaves out the hyperfine field of that order, which would split it.", "The remaining notes are on the crystal's structure and ground state.", "In our tests on five chlorides and bromides, the gap in r²SCAN with a U was up to 1.5 eV too narrow. We have tested no fluoride, whose gap may be several eV too narrow.", "r²SCAN+U can choose the wrong magnetic order, or give one to a crystal that really has none.", "With a U, an order of the d orbitals can distort a crystal far more than it really does."], "caution": "Some of these results are doubtful; see the notes after them.", "structure": {"cell": {"a": 3.871, "b": 4.044, "c": 12.368}, "sites": [["K", "1a", 0, 0, 0], ["K", "2q", 0, 0, 0.3364], ["Cu", "2t", 0.5, 0.5, 0.1693], ["Mg", "1h", 0.5, 0.5, 0.5], ["F", "1d", 0.5, 0, 0.5], ["F", "1f", 0.5, 0.5, 0], ["F", "1g", 0, 0.5, 0.5], ["F", "2r", 0, 0.5, 0.169], ["F", "2s", 0.5, 0, 0.1688], ["F", "2t", 0.5, 0.5, 0.3389]], "relaxed_in": "r²SCAN+U (U = 3 eV on Cu)", "starting_structure": "a calculated one from the Materials Project"}, "values": {"sites": {"K1": {"Vzz_1e21_V_per_m2": 0.47, "asymmetry": 0.71, "isotope": "39K", "quadrupole_coupling_size_MHz": 0.692, "highest_NQR_line_MHz": 0.374}, "K2": {"Vzz_1e21_V_per_m2": -0.24, "asymmetry": 0.92, "isotope": "39K", "quadrupole_coupling_size_MHz": 0.346, "highest_NQR_line_MHz": 0.196}, "Cu": {"Vzz_1e21_V_per_m2": 32.7, "asymmetry": 0.31, "Vzz_axis": "along a (towards a neighbouring F)", "isotope": "63Cu", "quadrupole_coupling_size_MHz": 174, "highest_NQR_line_MHz": 88.2}, "Mg": {"Vzz_1e21_V_per_m2": -0.92, "asymmetry": 0.48, "isotope": "25Mg", "quadrupole_coupling_size_MHz": 4.44, "highest_NQR_line_MHz": 1.28}, "F1": {"Vzz_1e21_V_per_m2": 4.45, "asymmetry": 0.11}, "F2": {"Vzz_1e21_V_per_m2": 8.24, "asymmetry": 0.0}, "F3": {"Vzz_1e21_V_per_m2": 4.13, "asymmetry": 0.02}, "F4": {"Vzz_1e21_V_per_m2": 14.6, "asymmetry": 0.01}, "F5": {"Vzz_1e21_V_per_m2": 10.3, "asymmetry": 0.02}, "F6": {"Vzz_1e21_V_per_m2": 6.19, "asymmetry": 0.05}}}, "ground_state": {"method": "r²SCAN+U", "program": "dft", "energy_above_hull_meV_per_atom": 24, "magnetic_order": "antiferromagnetic", "kind_of_order_is_decided_in_this_method": false}, "notes_on_the_results": {"notes": ["By Löwdin's projections, Cu's d orbitals hold 9.13 electrons, and dxy + dx²−y² − (dxz + dyz)/2 − dz² is +0.80, with z along the axis of Vzz. These counts move charge from anions to cations, so they compare only between sites with like neighbours, and to about 0.03 electron. A positive imbalance makes Vzz more positive, but uneven p orbitals, which aren't counted, often outweigh it.", "Where the asymmetry is near 1, Vzz's sign and axis say little.", "The remaining notes are on the crystal's structure and ground state.", "The crystal's relaxation began in space group P4/mmm with 15 atoms in the primitive cell, and didn't keep that symmetry.", "The magnetic order is in doubt, since the runs that ranked the orders may have filled the orbitals differently.", "The electrons with a U may settle in several states, and this is the lowest that a search found in this cell."]}, "run_times": {"this_property": ["r²SCAN+U single point with electric field gradients (30 atoms, 128 k-points, spin-polarised): 38 s on 16 vCPUs (Intel Xeon).", "r²SCAN+U single point (30 atoms, 128 k-points, spin-polarised): 32 s on 16 vCPUs (AMD EPYC).", "Together these used 19 vCPU-minutes."]}}